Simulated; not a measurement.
{"formula": "YbCd4O(BO3)3", "space_group": "Cm", "property": "relaxed structure and formation energy", "method": {"name": "r²SCAN", "program": "dft", "known_error": "On oxides and halides in our tests, it missed measured formation enthalpies by 0.07 eV per atom and volumes by 1% on average."}, "notes": ["A learned potential took the relaxation's first steps, and DFT finished it. No distortion of lower symmetry was looked for, except any that an order of spins or orbitals brings, so the crystal may be unstable against one.", "The values with spin–orbit coupling rest on a further run, with no atom moved and the spins started along c. All the others leave it out.", "The hull is built from a list of measured and predicted phases of these elements, in the same method. Most of those were relaxed by a learned potential and then loosely by DFT, which in a few left the potential's cell as it was.", "A label such as Cd1 counts that element's sites, in the structure's order.", "The formation energy is relative to fcc Yb, hcp Cd, α-rhombohedral B and O₂ molecules.", "Our list of phases has no other structure of this formula, so none was compared.", "r²SCAN binds trivalent Yb too weakly, by about 0.6 eV for each Yb atom beyond its usual error, and divalent YbCl₂ by 0.4, in our tests against measurement. It also puts Yb's filled 4f levels too high, which narrows the gap of a compound of divalent Yb or closes it.", "Beside the open 4f shell of trivalent Ce, Eu or Yb, the gap in r²SCAN usually opens at the 4f levels, and was 4 to 8 times too narrow in our tests on five oxides.", "r²SCAN can choose the wrong magnetic order, or give one to a crystal that really has none."], "caution": "Some of these results are doubtful; see the notes after them.", "structure": {"cell": {"a": 7.906, "b": 15.739, "c": 3.457, "beta": 99.87}, "sites": [["Yb", "2a", 0.0018, 0, -0.0031], ["Cd", "4b", 0.14, 0.3886, 0.3328], ["Cd", "4b", 0.2597, 0.1842, 0.6303], ["B", "2a", 0.3664, 0, 0.7036], ["B", "4b", 0.4497, 0.3046, 0.083], ["O", "2a", 0.1915, 0, 0.5821], ["O", "2a", 0.8273, 0, 0.4238], ["O", "4b", 0.0851, 0.14, 0.0646], ["O", "4b", 0.2875, 0.3236, 0.8879], ["O", "4b", 0.4531, 0.0761, 0.7637], ["O", "4b", 0.4759, 0.2328, 0.3088]], "relaxed_in": "r²SCAN", "before_relaxation": {"source": "a measured one from the Crystallography Open Database", "space_group": "Cm", "cell": {"a": 7.938, "b": 15.794, "c": 3.441, "beta": 99.99}, "sites": [["Yb", "2a", 0, 0, 0], ["Cd", "4b", 0.1437, 0.3879, 0.3336], ["Cd", "4b", 0.2585, 0.1783, 0.638], ["B", "2a", 0.3827, 0, 0.7122], ["B", "4b", 0.4457, 0.3005, 0.0822], ["O", "2a", 0.1927, 0, 0.5862], ["O", "2a", 0.8237, 0, 0.4182], ["O", "4b", 0.0867, 0.1414, 0.0812], ["O", "4b", 0.2857, 0.3213, 0.8862], ["O", "4b", 0.4557, 0.0768, 0.7522], ["O", "4b", 0.4737, 0.2281, 0.3032]]}}, "values": {"formation_energy_eV_per_atom": -2.184, "energy_above_hull_meV_per_atom": 5, "cohesive_energy_eV_per_atom": 5.14, "band_gap_eV": 0.84, "gap_is_direct": false, "least_direct_gap_eV": 0.88, "density_g_per_cm3": 6.39, "volume_Å3_per_atom": 11.77, "magnetic_order": "ferromagnetic", "kind_of_order_is_decided_in_this_method": false, "net_moment_μB_per_formula_unit": 1.0, "formation_energy_with_spin_orbit_eV_per_atom": -2.189, "band_gap_with_spin_orbit_eV": 0.74, "dimensions_of_bonding": 3, "is_polar": true, "nearest_neighbours_Å": {"B–O": 1.37, "Yb–O": 2.19, "Cd–O": 2.28}, "neighbours": {"Yb": "6 O at 2.19 to 2.30 Å [YbO₆ octahedron, angles 77 to 104°]", "Cd1": "6 O at 2.28 to 2.34 Å [CdO₆ octahedron, angles 79 to 104°]", "Cd2": "7 O (5 at 2.28 to 2.36 and 2 at 2.67 to 2.76 Å) [1 more O at 2.95 Å]", "B1 and B2": "3 O at 1.37 to 1.39 Å", "O1": "1 B at 1.37 Å and 2 Yb at 2.25 and 2.30 Å", "O2": "2 Yb at 2.19 and 2.21 Å and 2 Cd at 2.28 Å", "O3": "1 B at 1.39 Å, 2 Cd at 2.30 and 2.31 Å and 1 Yb at 2.30 Å", "O4 and O5": "1 B at 1.38 Å and 3 Cd at 2.28 to 2.36 Å", "O6": "1 B at 1.37 Å and 4 Cd (2 at 2.30 to 2.32 and 2 at 2.67 to 2.76 Å)"}, "shortest_distances_of_other_pairs_Å": {"Cd–B": 2.74, "Yb–Yb": 3.46, "Cd–Cd": 3.46, "Yb–Cd": 3.71}, "lowest_mixture_of_other_formulas": [{"formula": "Cd3(BO3)2", "space_group": "Pnnm", "share_of_atoms": 0.611, "formation_energy_eV_per_atom": -1.921, "structure_is_from": "the Materials Project"}, {"formula": "YbBO3", "space_group": "C2/c", "share_of_atoms": 0.278, "formation_energy_eV_per_atom": -3.151, "structure_is_by_analogy": true}, {"formula": "CdO", "space_group": "Fm-3m", "share_of_atoms": 0.111, "formation_energy_eV_per_atom": -1.257, "structure_is_from": "the Materials Project"}], "energy_above_that_mixture_meV_per_atom": 5}, "measured": ["The calculation began from the structure of COD 7054438 (doi:10.1039/C4NJ01421A).", "Measured: volume 11.80 Å³/atom (293 K, diffraction)."], "notes_on_the_results": {"notes": ["Through its 6 O, Yb shares edges with 2 Yb, and corners with 8 Cd and 4 B. Through its 6 O, Cd1 shares edges with 5 Cd, and corners with 2 Yb, 2 Cd (Cd–O–Cd 100 to 129°) and 5 B. Through its 7 O, Cd2 shares edges with 5 Cd and 2 B, and corners with 2 Yb, 5 Cd and 3 B. Through its 3 O, B1 shares corners with 2 Yb and 6 Cd. Through its 3 O, B2 shares edges with 2 Cd, and corners with 1 Yb and 5 Cd.", "The relaxed crystal is itself among the listed phases, and the Materials Project or the COD lists a sample in its space group.", "The magnetic order is undecided, since the lowest states are too close to rank with confidence.", "The band gap is indirect, from the zone-boundary point k = (0.5, 0.5, 0) to a point near k = (0.67, 0, −0.47). Both edges of the gap belong to the minority spin. The least direct gap within one spin lies at the zone-boundary point k = (0.5, 0.5, 0). Here k is in the reciprocal axes of the conventional cell."]}, "run_times": {"relaxation_and_ground_state": ["The learned potential PET-MAD, first guess at the structure, which DFT may not use (18 atoms): 12 s on 4 vCPUs (Intel Xeon).", "r²SCAN single point, 3 runs (18 atoms): from 30 s (64 k-points, light settings) to 2.2 min (48 k-points, spin-polarised) on 4 vCPUs (AMD EPYC), summing to 4.4 min.", "r²SCAN single point, 10 runs (spin-polarised): from 43 s (36 atoms, 32 k-points, light settings) to 3.5 min (36 atoms, 96 k-points) on 16 vCPUs (AMD EPYC), summing to 15 min.", "r²SCAN relaxation (18 atoms, 84 k-points, spin-polarised, 9 steps): 4.8 min on 16 vCPUs (AMD EPYC).", "r²SCAN single point with band energies, 3 runs (18 atoms, spin-polarised): from 54 s (64 k-points, bands at 16 k-points) to 2.7 min (192 k-points, bands at 185 k-points) on 16 vCPUs (AMD EPYC), summing to 5.7 min.", "r²SCAN+SOC single point with band energies (18 atoms, 64 k-points, bands at 16 k-points): 5.0 min on 16 vCPUs (AMD EPYC).", "Together these used 8.6 vCPU-hours."]}}